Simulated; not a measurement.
{"formula": "SrSc2S4", "space_group": "Pnma", "property": "pair of antisites", "of": {"defect": "Sc and Sr on each other's sites", "charge": 0}, "method": {"name": "r²SCAN supercell, relaxed in a fixed cell", "program": "dft", "known_error": "It wasn't checked against measurement; in our tests larger cells changed it by up to 0.52 eV, and may change it by more where the two atoms aren't neighbours or leave their sites."}, "notes": ["Two nearby atoms of unlike elements, from among Sc and Sr, were exchanged in a supercell of 84 atoms that repeats every 11.4 Å, and all atoms were relaxed in the fixed cell.", "Only the neutral defect was calculated, though in a crystal with a gap a charged one may cost less.", "An element's sites are numbered in the order in which the structure lists them.", "The remaining notes are on the crystal's structure and ground state.", "The gap in r²SCAN is typically 20 to 30% too narrow, by our tests."], "structure": {"cell": {"a": 11.692, "b": 3.793, "c": 13.707}, "sites": [["Sr", "4c", 0.2392, 0.25, 0.1661], ["Sc", "4c", 0.0598, 0.25, 0.3903], ["Sc", "4c", 0.0811, 0.25, 0.9014], ["S", "4c", 0.0863, 0.25, 0.5747], ["S", "4c", 0.2964, 0.25, 0.8398], ["S", "4c", 0.3777, 0.25, 0.5269], ["S", "4c", 0.4721, 0.25, 0.2844]], "relaxed_in": "r²SCAN", "starting_structure": "a measured one from the Crystallography Open Database"}, "values": {"energy_to_exchange_two_nearby_atoms_eV": 2.42}, "ground_state": {"method": "r²SCAN", "program": "dft", "energy_above_hull_meV_per_atom": 0, "magnetic_order": "none"}, "notes_on_the_results": {"notes": ["The cheapest pair is Sc1–Sr (3.83 Å), whose exchange takes 2.42 eV.", "The mean distance to the atoms that were nearest to each site goes from 2.60 to 2.86 Å with Sr on Sc1's site (6 S, which end at 2.74 to 3.03 Å) and from 3.08 to 3.05 Å with Sc on Sr's site (8 S, which end at 2.44 to 3.96 Å). Those atoms are each site's nearest before the swap, and needn't be so afterwards. The distances that shorten by 0.4 Å or more, to under 3.6 Å, are 1 S–Sc from 3.17 to 2.44 Å, 2 S–Sc from 3.05 to 2.65 Å and 1 S–Sr from 4.16 to 3.48 Å. One Sc atom moves by 0.8 Å.", "The crystal's gap in r²SCAN is 1.72 eV, and the swap leaves no level deep in it, and no free electrons or holes.", "A learned potential (PET-OMat) gave DFT its first guesses, and found no other low minimum by pushing the atoms around this pair, leaving aside any in which it goes back. Also relaxed: Sc1–Sr (3.72 Å), 0.02 eV higher; Sc2–Sr (4.07 Å), 0.12 eV higher; Sc2–Sr (4.29 Å), 0.22 eV higher."]}, "run_times": {"this_property": ["The learned potential PET-OMat, relaxations of a supercell with an antisite pair (84 atoms, 4 defect positions): 49 s on 16 vCPUs (AMD EPYC).", "r²SCAN relaxation in a fixed cell, 5 runs (84 atoms, 4 k-points): from 38 s (4 steps) to 51 s (5 steps) on 16 vCPUs (Intel Xeon), summing to 3.5 min.", "r²SCAN single point, 11 runs (84 atoms): from 31 s (8 k-points) to 64 s (4 k-points, spin-polarised) on 16 vCPUs (Intel Xeon), summing to 8.7 min.", "r²SCAN single point, 2 runs (28 atoms): 8 s (12 k-points) and 12 s (24 k-points) on 4 vCPUs (AMD EPYC).", "Together these used 3.5 vCPU-hours.", "Its runs, timed or not, include those on the perfect crystal."]}}